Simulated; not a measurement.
{"formula": "Y2PdAuGa4", "space_group": "Amm2", "property": "relaxed structure and formation energy", "method": {"name": "r²SCAN", "program": "our DFT code", "known_error": "On alloys and other crystals with few anions or none in our tests, it missed measured formation enthalpies by 0.05 eV per atom and volumes by 1.5% on average. Its competing phases and elements may have used any of our builds. Put on one zero, their energies agreed within 0.13 meV per atom in nine of ten, but about one magnetic run in fifty ended in another state."}, "notes": ["A learned potential took the relaxation's first steps, and DFT finished it. No distortion of lower symmetry was looked for, except any that an order of spins or orbitals brings, so the crystal may be unstable against one.", "The values with spin–orbit coupling rest on a further run, with no atom moved. All the others leave it out. In our tests on six compounds, our DFT code and VASP differed by 0.01 eV per atom on average in the coupling's effect on the formation energy.", "The hull is built from a list of measured and predicted phases of these elements, in the same method. Most of those were relaxed by a learned potential and then loosely by DFT, which in a few left the potential's cell as it was.", "In our tests the cohesive energies of 22 transition metals missed by 0.4 eV per atom on average, and a compound carries its elements' errors in proportion.", "The states at the Fermi level are averaged over about 0.1 eV.", "A label such as Y1 counts that element's sites, in the structure's order.", "The formation energy is relative to hcp Y (ferromagnetic in r²SCAN, unlike the real metal; the moments lower that metal by about 40 meV per Y atom), fcc Pd (ferromagnetic in r²SCAN, unlike the real metal; the moments lower that metal by about 10 meV per Pd atom), fcc Au and α-Ga.", "Our list of phases has no other structure of this formula, so none was compared."], "structure": {"cell": {"a": 6.585, "b": 4.447, "c": 10.182}, "sites": [["Y", "2a", 0, 0, 0], ["Y", "2b", 0.5, 0, 0.1786], ["Pd", "2a", 0, 0, 0.2901], ["Au", "2b", 0.5, 0, 0.8863], ["Ga", "4c", 0.1932, 0, 0.7117], ["Ga", "4c", 0.2983, 0, 0.4637]], "relaxed_in": "r²SCAN", "before_relaxation": {"source": "a calculated one from the Open Quantum Materials Database", "space_group": "Amm2", "cell": {"a": 6.641, "b": 4.474, "c": 10.3}, "sites": [["Y", "2a", 0, 0, 0], ["Y", "2b", 0.5, 0, 0.176], ["Pd", "2a", 0, 0, 0.2869], ["Au", "2b", 0.5, 0, 0.8853], ["Ga", "4c", 0.195, 0, 0.7101], ["Ga", "4c", 0.2959, 0, 0.4612]]}}, "values": {"formation_energy_eV_per_atom": -0.802, "energy_above_hull_meV_per_atom": 7, "cohesive_energy_eV_per_atom": 4.19, "band_gap_eV": 0.0, "states_at_fermi_level_per_eV_per_atom": 0.24, "unenhanced_sommerfeld_coefficient_mJ_per_K2_per_mol_of_atoms": 0.58, "density_g_per_cm3": 8.47, "volume_Å3_per_atom": 18.63, "magnetic_order": "none", "formation_energy_with_spin_orbit_eV_per_atom": -0.812, "band_gap_with_spin_orbit_eV": 0.0, "states_at_fermi_level_with_spin_orbit_per_eV_per_atom": 0.25, "dimensions_of_bonding": 3, "is_polar": true, "nearest_neighbours_Å": {"Ga–Ga": 2.54, "Pd–Ga": 2.64, "Au–Ga": 2.69, "Y–Pd": 2.95, "Y–Au": 2.98}, "neighbours": {"Y1": "3 Pd (1 at 2.95 and 2 at 3.08 Å), 10 Ga (4 at 2.99, 2 at 3.20 and 4 at 3.35 Å) and 2 Au at 3.49 Å", "Y2": "3 Au (1 at 2.98 and 2 at 3.07 Å), 10 Ga (4 at 3.02, 2 at 3.19 and 4 at 3.39 Å) and 2 Pd at 3.48 Å", "Pd": "6 Ga (2 at 2.64 and 4 at 2.68 Å) and 5 Y (1 at 2.95, 2 at 3.08 and 2 at 3.48 Å)", "Au": "6 Ga (2 at 2.69 and 4 at 2.71 Å) and 5 Y (1 at 2.98, 2 at 3.07 and 2 at 3.49 Å)", "Ga1": "2 Ga at 2.54 and 2.62 Å, 2 Pd at 2.68 Å, 1 Au at 2.69 Å and 5 Y (2 at 3.02, 1 at 3.20 and 2 at 3.35 Å)", "Ga2": "2 Ga at 2.62 and 2.66 Å, 1 Pd at 2.64 Å, 2 Au at 2.71 Å and 5 Y (2 at 2.99, 1 at 3.19 and 2 at 3.39 Å)"}, "shortest_distances_of_other_pairs_Å": {"Y–Y": 3.76}, "lowest_mixture_of_other_formulas": [{"formula": "Y6Pd5Ga17", "space_group": "C2/m", "share_of_atoms": 0.583, "formation_energy_eV_per_atom": -0.747, "structure_is_from": "the Materials Project"}, {"formula": "YAuGa", "space_group": "Imm2", "share_of_atoms": 0.375, "formation_energy_eV_per_atom": -0.921, "structure_is_by_analogy": true}, {"formula": "PdGa", "space_group": "P2_13", "share_of_atoms": 0.042, "formation_energy_eV_per_atom": -0.656, "structure_is_from": "the Materials Project"}], "energy_above_that_mixture_meV_per_atom": 7}, "notes_on_the_results": {"notes": ["The relaxed crystal is itself among the listed phases, one from OQMD.", "No lower state came from starting with parallel spins."]}, "run_times": {"relaxation_and_ground_state": ["The learned potential PET-MAD, first guess at the structure, which DFT may not use (8 atoms): 14 s on 4 vCPUs (AMD EPYC).", "Our DFT code, r²SCAN single point, 5 runs (8 atoms): from 10 s (72 k-points, spin-polarised) to 32 s (600 k-points) on 4 vCPUs (AMD EPYC), summing to 1.8 min.", "Our DFT code, r²SCAN relaxation, 2 runs (8 atoms): 14 s (240 k-points, 6 steps) and 17 s (600 k-points, 4 steps) on 16 vCPUs (AMD EPYC).", "Our DFT code, r²SCAN single point with band energies (8 atoms, 288 k-points, bands at 262 k-points): 17 s on 16 vCPUs (AMD EPYC).", "Our DFT code, r²SCAN single point with density of states (8 atoms, 144 k-points, 1,152-point k-mesh for the density of states): 12 s on 16 vCPUs (AMD EPYC).", "Our DFT code, r²SCAN+SOC single point with density of states (8 atoms, 144 k-points, 1,152-point k-mesh for the density of states): 32 s on 16 vCPUs (AMD EPYC).", "Together these used 33 vCPU-minutes."]}}